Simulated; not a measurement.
{"series": "Wet etching by Br₂, as an oxidant, with 3 further water molecules: Al(OH)₂(H₂O) bound to an element of group V", "what_changes": "the group that leaves", "about": "These values are gathered from the members' own records, and the series may have further members that aren't given here. A pair of members is compared in the methods that have both. The methods disagree on it if two put it in opposite orders, each by more than any stated margin, and it's otherwise too close to tell if one is within that margin. Signs are counted likewise. A percentage is null where the mean size is within the margin. Agreement between methods doesn't show that they're right.", "quantities": [{"quantity": "the free-energy barrier at 25 °C, in kJ/mol, as the largest rise from the separate reactants, their complex or an intermediate", "methods_and_checks": ["Each cluster is a free molecule, whose name gives the bond that breaks after a dash, or as atoms 1 and 2 of its SMILES, and one step's rate isn't a film's etch rate. The functionals' values are def2-TZVPD single points by PySCF 2.15.1, in SMD water unless another continuum is named, on B3LYP-D4's structures, which a learned potential proposed, and with B3LYP-D4's vibrations. Any CCSD(T) is Psi4 1.11's DLPNO, with MP2's correction to the basis limit and ωB97M-V's solvation. The separate reactants are the cluster alone, and the etchant with its waters, each at 1 mol/L but for water, which is pure. Every method's barrier is along the path whose top is the lowest found by ωB97M-V, though it may start from a minimum beside that path, and every method's highest free energy is on that same path, which needn't be the lowest by the other methods. These calculations missed their check against measurements. ωB97M-V's barriers are 13 kJ/mol (17%) off on average for molecules in water, and order 49 of 53 clearly different pairs rightly, but its differences are about as far off as the measured ones are large. Against films' etch rates it's 27 kJ/mol (30%) off for Si, Ge and their compounds, and 44 (54%) too low for metals' oxides. It orders only 24 of 35 clear pairs of films rightly, and wrongly makes nitride faster than silica in dilute HF, and Ge slower than Si in H₂O₂.", "A metal starts with at most four neighbours here, fewer than it has in many solids, and so may react far more easily than its film. Its levels include its uptake of water, which is taken to be fast, so they aren't like for like with a nonmetal's. It can take up only the case's own few waters, which it shares with any second metal, so it may still have too few.", "The products' complex is the lowest oxidised form that was found, which may lie further steps beyond the last saddle."], "members": [{"member": "Al(OH)₂(H₂O)–NH₂", "note": "Oxidation in several steps. The cluster's form has NH₃(Al) and OH(Al) in place of the named form's NH₂(Al) and OH₂(Al), since none was found that is clearly lower by ωB97M-V. Its record lists a doubt.", "ωB97M-V": 99.3, "PBE0-D3(BJ)": 91.7, "r²SCAN-D4": 93.7, "LC-ωPBE-D3(BJ)": 99.1, "ωB97M-V in C-PCM": 91.3}, {"member": "Al(OH)₂(H₂O)–PH₂", "note": "Oxidation in several steps. Its record lists a doubt.", "ωB97M-V": 4.3, "PBE0-D3(BJ)": 0.0, "r²SCAN-D4": 0.0, "LC-ωPBE-D3(BJ)": 1.7, "ωB97M-V in C-PCM": 0.6}, {"member": "Al(OH)₂(H₂O)–AsH₂", "note": "Oxidation in several steps. Its record lists a doubt.", "ωB97M-V": 4.7, "PBE0-D3(BJ)": 1.0, "r²SCAN-D4": 3.4, "LC-ωPBE-D3(BJ)": 3.4}, {"member": "Al(OH)₂(H₂O)–SbH₂", "note": "Oxidation in one step. Its record lists a doubt.", "PBE0-D3(BJ)": 32.3, "r²SCAN-D4": 26.4, "LC-ωPBE-D3(BJ)": 36.5, "ωB97M-V in C-PCM": 29.2}]}, {"quantity": "the path's highest free energy above the separate reactants at 25 °C, in kJ/mol", "methods_and_checks": ["Each cluster is a free molecule, whose name gives the bond that breaks after a dash, or as atoms 1 and 2 of its SMILES, and one step's rate isn't a film's etch rate. The functionals' values are def2-TZVPD single points by PySCF 2.15.1, in SMD water unless another continuum is named, on B3LYP-D4's structures, which a learned potential proposed, and with B3LYP-D4's vibrations. Any CCSD(T) is Psi4 1.11's DLPNO, with MP2's correction to the basis limit and ωB97M-V's solvation. The separate reactants are the cluster alone, and the etchant with its waters, each at 1 mol/L but for water, which is pure. Every method's barrier is along the path whose top is the lowest found by ωB97M-V, though it may start from a minimum beside that path, and every method's highest free energy is on that same path, which needn't be the lowest by the other methods. These calculations missed their check against measurements. ωB97M-V's barriers are 13 kJ/mol (17%) off on average for molecules in water, and order 49 of 53 clearly different pairs rightly, but its differences are about as far off as the measured ones are large. Against films' etch rates it's 27 kJ/mol (30%) off for Si, Ge and their compounds, and 44 (54%) too low for metals' oxides. It orders only 24 of 35 clear pairs of films rightly, and wrongly makes nitride faster than silica in dilute HF, and Ge slower than Si in H₂O₂.", "A metal starts with at most four neighbours here, fewer than it has in many solids, and so may react far more easily than its film. Its levels include its uptake of water, which is taken to be fast, so they aren't like for like with a nonmetal's. It can take up only the case's own few waters, which it shares with any second metal, so it may still have too few.", "The products' complex is the lowest oxidised form that was found, which may lie further steps beyond the last saddle."], "members": [{"member": "Al(OH)₂(H₂O)–NH₂", "ωB97M-V": 99.3, "PBE0-D3(BJ)": 91.7, "r²SCAN-D4": 93.7, "LC-ωPBE-D3(BJ)": 99.1, "ωB97M-V in C-PCM": 91.3}, {"member": "Al(OH)₂(H₂O)–PH₂", "ωB97M-V": 4.3, "PBE0-D3(BJ)": -3.2, "r²SCAN-D4": -3.5, "LC-ωPBE-D3(BJ)": 1.7, "ωB97M-V in C-PCM": -5.2}, {"member": "Al(OH)₂(H₂O)–AsH₂", "ωB97M-V": 4.7, "PBE0-D3(BJ)": -3.2, "r²SCAN-D4": 0.4, "LC-ωPBE-D3(BJ)": 1.3, "ωB97M-V in C-PCM": -2.2}, {"member": "Al(OH)₂(H₂O)–SbH₂", "PBE0-D3(BJ)": 29.9, "r²SCAN-D4": 24.1, "LC-ωPBE-D3(BJ)": 36.5}]}, {"quantity": "the free energy of the whole reaction with the neutral reagent, between separate molecules with no explicit water at 25 °C, in kJ/mol", "methods_and_checks": ["Each cluster is a free molecule, whose name gives the bond that breaks after a dash, or as atoms 1 and 2 of its SMILES, and one step's rate isn't a film's etch rate. The functionals' values are def2-TZVPD single points by PySCF 2.15.1, in SMD water unless another continuum is named, on B3LYP-D4's structures, which a learned potential proposed, and with B3LYP-D4's vibrations. Any CCSD(T) is Psi4 1.11's DLPNO, with MP2's correction to the basis limit and ωB97M-V's solvation. The separate reactants are the cluster alone, and the etchant with its waters, each at 1 mol/L but for water, which is pure.", "Against eight measured equilibria, ωB97M-V's net reactions are 28 kJ/mol (109%) too favourable for the four in which HF replaces a borate's OH, and 6 (47%) off on average for the rest."], "members": [{"member": "Al(OH)₂(H₂O)–NH₂", "note": "The form of [NH2][Al]([OH])([OH])<-[OH2] that is used has NH₃(Al) and OH(Al) in place of the named form's NH₂(Al) and OH₂(Al), since none was found that is clearly lower by ωB97M-V.", "ωB97M-V": 34.6, "PBE0-D3(BJ)": 35.2, "r²SCAN-D4": 34.9, "LC-ωPBE-D3(BJ)": 35.7, "CCSD(T)": 38.4, "ωB97M-V in C-PCM": 37.9}, {"member": "Al(OH)₂(H₂O)–PH₂", "ωB97M-V": -247.2, "PBE0-D3(BJ)": -237.1, "r²SCAN-D4": -243.1, "LC-ωPBE-D3(BJ)": -243.6, "CCSD(T)": -242.5, "ωB97M-V in C-PCM": -245.5}, {"member": "Al(OH)₂(H₂O)–AsH₂", "ωB97M-V": -267.2, "PBE0-D3(BJ)": -258.2, "r²SCAN-D4": -264.3, "LC-ωPBE-D3(BJ)": -262.8, "CCSD(T)": -263.1, "ωB97M-V in C-PCM": -254.0}, {"member": "Al(OH)₂(H₂O)–SbH₂", "ωB97M-V": -310.8, "PBE0-D3(BJ)": -301.0, "r²SCAN-D4": -311.6, "LC-ωPBE-D3(BJ)": -308.3, "CCSD(T)": -306.7, "ωB97M-V in C-PCM": -295.7}], "agreement": {"margin": 4.0, "all methods": {"on_each_member's_sign": {"agree": 4, "disagree": 0}, "on_each_pair's_order": {"agree": 6, "disagree": 0}}, "PBE0-D3(BJ) against ωB97M-V": {"on_each_member's_sign": {"agree": 4, "disagree": 0}, "on_each_pair's_order": {"agree": 6, "disagree": 0}, "mean_difference": 7.38, "mean_absolute_difference_as_percent_of_the_mean_size": 3.4, "mean_absolute_difference_in_changes_between_members_as_percent_of_their_mean_size": 2.8}, "r²SCAN-D4 against ωB97M-V": {"on_each_member's_sign": {"agree": 4, "disagree": 0}, "on_each_pair's_order": {"agree": 6, "disagree": 0}, "mean_difference": 1.62, "mean_absolute_difference_as_percent_of_the_mean_size": 0.9, "mean_absolute_difference_in_changes_between_members_as_percent_of_their_mean_size": 1.6}, "LC-ωPBE-D3(BJ) against ωB97M-V": {"on_each_member's_sign": {"agree": 4, "disagree": 0}, "on_each_pair's_order": {"agree": 6, "disagree": 0}, "mean_difference": 2.9, "mean_absolute_difference_as_percent_of_the_mean_size": 1.3, "mean_absolute_difference_in_changes_between_members_as_percent_of_their_mean_size": 1.0}, "CCSD(T) against ωB97M-V": {"on_each_member's_sign": {"agree": 4, "disagree": 0}, "on_each_pair's_order": {"agree": 6, "disagree": 0}, "mean_difference": 4.17, "mean_absolute_difference_as_percent_of_the_mean_size": 1.9, "mean_absolute_difference_in_changes_between_members_as_percent_of_their_mean_size": 0.3}, "ωB97M-V in C-PCM against ωB97M-V": {"on_each_member's_sign": {"agree": 4, "disagree": 0}, "on_each_pair's_order": {"agree": 6, "disagree": 0}, "mean_difference": 8.32, "mean_absolute_difference_as_percent_of_the_mean_size": 3.9, "mean_absolute_difference_in_changes_between_members_as_percent_of_their_mean_size": 4.7}}}]}